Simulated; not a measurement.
{"reaction": "CdCl2 → CdCl + Cl", "what": "Loss of Cl from cadmium dichloride as a radical, in the gas", "about": "Each species is calculated as one uncharged molecule in vacuum, in its lowest form found, whatever its form in a real solid, liquid or vapour. Molecules are chosen to fill series, and some have never been made.", "series": ["Loss of Cl from MCl2 as a radical, in the gas", "Loss of X from CdX2 as a radical, in the gas"], "method": {"program": "The DFT code, in Gaussian basis sets, with all electrons and scalar relativity (X2C).", "structures": "Shapes, conformers and spins were searched with the learned potential OrbMol-v2. The lowest few of each spin were then relaxed in PBE0-D3(BJ), which also gave the harmonic vibrations. That used x2c-TZVPPall on C and H, and the energies' basis on other atoms.", "energies": "Single points on those structures, each with a search for lower electronic states, in x2c-TZVPPall (quadruple zeta from K on) with added diffuse functions, and with no counterpoise correction. Open shells are unrestricted, and so is a singlet where that lowers it. Each species has the spin that is lowest in ωB97M-V, which is the main method. ωB97M(2) is a double hybrid.", "CCSD(T)": "On restricted Hartree–Fock orbitals, in x2c-TZVPPall, plus MP2's change on going to x2c-QZVPPall with added diffuse functions. Hf to Hg instead have cc-pwCVTZ-PP and cc-pwCVQZ-PP, with core potentials. The valence is correlated, with any shells just under it, and the rest is frozen. It isn't extrapolated to a complete basis.", "thermal_terms": "An ideal gas at 1 bar, of rigid rotors with PBE0-D3(BJ)'s unscaled harmonic vibrations. The entropy of modes under about 100 cm⁻¹ is damped by Grimme's formula. Only one conformer counts, so entropies and free energies of floppy molecules are rough. All the methods share these terms, and the spin–orbit shift.", "charges_and_bond_orders": "Intrinsic charges and spin populations come from the DFT code's own form of intrinsic atomic orbitals, and bond orders are Wiberg–Mayer indices in similar orbitals.", "spin_orbit_coupling": "Its shift is that of self-consistent two-component PBE0, in a triple-zeta basis with spin–orbit core potentials on heavy atoms. A light degenerate radical has its first-order lowering instead, and a free F, Cl or Br atom has its hydride's shift plus that lowering (an atom's from the DFT code's built-in PBE atom)."}, "check_against_measurements": "On 36 measured main-group bond enthalpies (nearly all to H, halogens or alkyls, and none of them to Ga or In), ωB97M-V is off by a mean of 10 kJ/mol (3.1%), and passes the marks that were set beforehand. Its changes between like molecules are 18% off, and 40 of the 40 clear ones have the right sign. The other methods' mean errors are PBE0-D3(BJ) 4.7% on 39, r²SCAN-D4 5.4% on 39, ωB97M(2) 3.3%, CCSD(T) 3.3% on 38. Cases that the two ωB97M functionals were probably fitted to don't count for those.", "check_of_the_search": "Of 139 random reactions that were searched again, with 2.5 times the effort and other random starts, 0 of 263 species and 2 of 32 saddles came out over 4 kJ/mol lower. The largest fall in a barrier was 41 kJ/mol (13%). The reaction enthalpies moved by a mean of 0.1 kJ/mol (0.04%). That leaves out 1 whose repeat hadn't ended.", "products_less_reactants": {"enthalpy_at_298_K_kJ_per_mol": {"ωB97M-V": 388.5, "PBE0-D3(BJ)": 376.0, "r²SCAN-D4": 377.4, "ωB97M(2)": 378.9, "CCSD(T)": 374.1}, "agreement": "The 5 values agree on its sign. They span 14 kJ/mol, or 4% of ωB97M-V's.", "its_parts_kJ_per_mol": {"ωB97M-V electronic energy": 394.1, "spin–orbit shift": -3.5, "PBE0-D3(BJ) zero-point energy": -3.7, "heating to 298 K": 1.6}, "PBE0-D3(BJ)_entropy_at_298_K_J_per_mol_K": 136, "ωB97M-V_Gibbs_energy_at_1_bar_kJ_per_mol": {"298 K": 348, "500 K": 319, "700 K": 290}, "D3(BJ)_dispersion's_part_of_PBE0's_value_kJ_per_mol": 3.3}, "the_broken_bond_in_PBE0-D3(BJ)": {"ligand": "Cl", "distances_Å": {"Cd–Cl": 2.262}, "bond_order": 0.51, "relaxed_force_constant_N_per_m": 232, "ligand's_intrinsic_charge_e": -0.66, "ligand's_Bader_charge_e": -0.54, "electronic_energy_to_part_the_unrelaxed_fragments_kJ_per_mol": 385, "their_relaxation_afterwards_kJ_per_mol": {"the rest": -5, "the ligand": 0}}, "ceilings_on_the_rate": {"method": "A rough ceiling, as no path was searched: the equilibrium constant, times the rate at which the two products would rejoin if every collision of hard spheres 5 Å across did so, and at most kT/h. A barrier to rejoining, a change of spin or the need to line up makes the real rate lower, perhaps by powers of ten. It's the forward rate alone, in the high-pressure limit, so a small molecule at a reactor's pressure can be far slower, and a surface far faster. The rates aren't checked against measurements, and an error of 10 kJ/mol changes one 8-fold at 300 °C. The methods share their entropies, whose error can be tenfold too, and isn't in the spread.", "200 °C": {"log10_of_the_rate_per_s": {"ωB97M-V": -25.8, "PBE0-D3(BJ)": -24.4, "r²SCAN-D4": -24.6, "ωB97M(2)": -24.7, "CCSD(T)": -24.2}, "spread_across_methods_in_powers_of_ten": 1.6, "in_ωB97M-V": {"set_by": "the products' parting", "ΔH_kJ_per_mol": 388, "log10_of_the_prefactor_of_exp(−ΔH/RT)_per_s": 17.1}}, "300 °C": {"log10_of_the_rate_per_s": {"ωB97M-V": -18.3, "PBE0-D3(BJ)": -17.2, "r²SCAN-D4": -17.3, "ωB97M(2)": -17.4, "CCSD(T)": -17.0}, "spread_across_methods_in_powers_of_ten": 1.3, "in_ωB97M-V": {"set_by": "the products' parting", "ΔH_kJ_per_mol": 388, "log10_of_the_prefactor_of_exp(−ΔH/RT)_per_s": 17.1}}, "400 °C": {"log10_of_the_rate_per_s": {"ωB97M-V": -13.1, "PBE0-D3(BJ)": -12.1, "r²SCAN-D4": -12.2, "ωB97M(2)": -12.3, "CCSD(T)": -11.9}, "spread_across_methods_in_powers_of_ten": 1.1, "in_ωB97M-V": {"set_by": "the products' parting", "ΔH_kJ_per_mol": 388, "log10_of_the_prefactor_of_exp(−ΔH/RT)_per_s": 17.1}}}, "species": [{"species": "CdCl2", "name": "cadmium dichloride", "formula": "CdCl2", "spin": "singlet", "starts_relaxed": {"by the learned potential": 8, "by DFT, until clearly higher": 3}, "in_PBE0-D3(BJ)": {"bonds_to_the_centre": [{"ligand": "Cl", "count": 2, "distances_Å": {"Cd–Cl": 2.262}, "bond_order": 0.51, "relaxed_force_constant_N_per_m": 232, "ligand's_intrinsic_charge_e": -0.66}], "angles_degrees": {"Cl–Cd–Cl": [180]}, "centre's_charge_e": {"intrinsic": 1.32, "Bader": 1.08}, "dipole_moment_D": 0.0, "highest_filled_level_eV": -8.92, "orbital_gap_eV": 6.73, "zero_point_energy_kJ_per_mol": 5.6, "entropy_at_298_K_J_per_mol_K": 282, "strongest_harmonic_infrared_bands_[cm⁻¹,km/mol]": [[426, 64]], "atoms_Å": "Cd 0.000 0.000 0.000; Cl 2.115 -0.193 0.777; Cl -2.116 0.191 -0.776"}}, {"species": "CdCl", "name": "cadmium monochloride", "formula": "CdCl", "spin": "doublet", "⟨S²⟩_in_ωB97M-V": 0.753, "starts_relaxed": {"by the learned potential": 8, "by DFT, until clearly higher": 1}, "in_PBE0-D3(BJ)": {"bonds_to_the_centre": [{"ligand": "Cl", "count": 1, "distances_Å": {"Cd–Cl": 2.355}, "bond_order": 0.49, "relaxed_force_constant_N_per_m": 157, "ligand's_intrinsic_charge_e": -0.75}], "centre's_charge_e": {"intrinsic": 0.75, "Bader": 0.58}, "centre's_intrinsic_spin_population": 0.76, "dipole_moment_D": 3.52, "highest_filled_level_eV": -6.51, "orbital_gap_eV": 2.74, "zero_point_energy_kJ_per_mol": 1.9, "entropy_at_298_K_J_per_mol_K": 253, "strongest_harmonic_infrared_bands_[cm⁻¹,km/mol]": [[314, 37]], "atoms_Å": "Cd 0.000 0.000 0.000; Cl 0.038 0.824 2.206"}}, {"species": "Cl", "name": "chlorine atom", "formula": "Cl", "smiles": "[Cl]", "spin": "doublet", "⟨S²⟩_in_ωB97M-V": 0.752}], "run_times": ["search over shapes, conformers and spins, with the learned potential OrbMol-v2, 2 runs (2 to 3 atoms): 9 to 10 s each on 4 vCPUs (AMD EPYC).", "PBE0-D3(BJ) relaxations and vibrations, in the DFT code, 3 runs (1 to 3 atoms): 5 to 108 s each on 4 vCPUs (AMD EPYC, Intel Xeon).", "single points in four functionals, with PBE0's charges and bond orders, in the DFT code, 3 runs (1 to 3 atoms): 7 to 45 s each on 4 vCPUs (AMD EPYC, Intel Xeon).", "PBE0 single points without and with spin–orbit coupling, in the DFT code, 3 runs (2 to 3 atoms): 3 to 13 s each on 4 vCPUs (AMD EPYC).", "CCSD(T) in a triple-zeta basis, and MP2 in a quadruple-zeta one, in the DFT code (3 atoms): 10 s on 8 vCPUs (AMD EPYC).", "CCSD(T) in a triple-zeta basis, and MP2 in a quadruple-zeta one, in the DFT code, 2 runs (1 to 2 atoms): 4 to 18 s each on 4 vCPUs (AMD EPYC).", "PBE0-D3(BJ) single points of the two unrelaxed fragments, in the DFT code (2 atoms): 5 s on 4 vCPUs (AMD EPYC)."]}